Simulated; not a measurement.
{"property": "core-level binding energies and their shifts (XPS)", "surface": "hydroxylated monoclinic HfO₂(-111), with 2.3 terminal OH and 2.3 bridging OH per nm²", "species": "What this step leaves on the surface.", "step": "Later ligand exchange, on hydroxylated monoclinic HfO₂(-111), with 2.3 terminal OH and 2.3 bridging OH per nm²: first Hf(NMe₂)₄ binds at O–H and loses NMe₂ as HNMe₂; and in this step the grafted group loses NMe₂ as HNMe₂ to another O–H", "equation": "O–H* + O–Hf(NMe₂)₃* → (O)₂Hf(NMe₂)₂* + HNMe₂", "notation": "A star marks what is bound to the surface. The atoms before a grafted atom count the surface's hydrogens that its ligands have taken, and it may be bonded to more. NMe₂ is dimethylamido.", "molecules": ["Hf(NMe₂)₄, tetrakis(dimethylamido)hafnium (TDMAH)", "HNMe₂, dimethylamine"], "structure_from": "r²SCAN+rVV10 in our DFT code relaxed it, after a search with a learned potential. In that functional the step's energy is +1.02 eV, where a negative one is downhill. That doesn't show that the step occurs, and the product may have lower forms.", "series": ["Core levels after a step on several surfaces: first Hf(NMe₂)₄ binds at X–H and loses NMe₂ as HNMe₂; and in this step the grafted group loses NMe₂ as HNMe₂ to another X–H, changing the surface", "Core levels after a step on hydroxylated monoclinic HfO₂(-111), with 2.3 terminal OH and 2.3 bridging OH per nm²: first M(NMe₂)₄ binds at O–H and loses NMe₂ as HNMe₂; and in this step the grafted group loses NMe₂ as HNMe₂ to another O–H, changing the central atom M", "Core levels after a step on hydroxylated monoclinic HfO₂(-111), with 2.3 terminal OH and 2.3 bridging OH per nm²: first HfL₄ binds at O–H and loses L as HL; and in this step the grafted group loses L as HL to another O–H, changing the ligand L", "Core levels after a step on hydroxylated monoclinic HfO₂(-111), with 2.3 terminal OH and 2.3 bridging OH per nm²: first a precursor of Hf binds at O–H and loses NMe₂ as HNMe₂; and in this step the grafted group loses NMe₂ as HNMe₂ to another O–H, changing the rest of the precursor", "Core levels after a step on hydroxylated monoclinic HfO₂(-111), with 2.3 terminal OH and 2.3 bridging OH per nm²: Hf(NMe₂)₄ loses one NMe₂ after another, the first as it arrives from the gas, changing the number of ligands already lost"], "slab": "The slab was cut from the bulk crystal, with 3 trilayers, of which the lowest is held. Water was split on it, at places that were sought with the learned potential PET-MAD and ranked in r²SCAN+rVV10. Its back has the same ending, which is held too. Here its cell has 78 O, 37 Hf, 22 H, 4 C and 2 N in all, on 1.31 nm², which makes 0.76 of the added species per nm². A terminal OH can lean over to bridge two Hf at almost no change of energy, so an adsorbate can move it. On the like face of ZrO₂ every OH is bridging.", "definition": "A binding energy is the energy that takes one electron out of that atom's core shell, with the other electrons relaxed and the nuclei held, as in the main line of an X-ray photoelectron spectrum (XPS). It counts from the clean face's vacuum level, with the substrate's own lines held where they are on the clean face, as spectra are aligned in practice. A measured spectrum counts from the sample's Fermi level, and so lies several eV lower, so it's the distances between the lines here, the substrate's included, that compare with one. A shift is this line less the other, so that a positive one is a higher binding energy. Its initial-state part is the change in the depth of the shell's Kohn–Sham level without a hole, and its final-state part is the rest, which is negative where the hole is better screened. Satellites, multiplets and vibrations are left out.", "method": "Plane-wave PAW DFT in VASP 6.6.1, in r²SCAN, HSE06 and PBEsol, all on that one structure, with a cutoff of 450 eV, real-space projectors, Gaussian smearing of 0.05 eV, the Γ point, and the Coulomb kernel cut off across the vacuum. The PAW files are O, Hf_sv_GW, H, C and N_GW. Each energy is the difference of two self-consistent total energies, with and without the hole (ΔSCF). The hole is spherical and has no spin, and the rest of the core is frozen. The runs have no spin. The electron leaves the slab. Our own classical correction turns the thin slab, with a hole in every cell, into a thick solid with one hole. It treats the hole as a charge in a layered dielectric (after Komsa and Pasquarello, Phys. Rev. Lett. 110, 095505, 2013), whose permittivity is the slab's own answer to a field in r²SCAN. With a hole the bands' fillings are held, with few or no empty bands, so VASP's warnings of too few bands and of their order are expected. The energy is minimised until a step gains under 3 meV, or for at most 16 steps (twice, if those still gain over 30), in PBEsol from the ground state's orbitals, and then in each other functional from the last one's. That aims at the state which grows out of the ground state, though where the hole pulls an empty level down, electrons can drift into it. Charges are Bader's, from critic2, and count the hole's own. They're only a rough guide to a shift, since a hole makes its atom's basin swell, and the border between two atoms of one element moves easily. So a species' gain of Bader electrons overstates what the hole draws from the slab, most of all where its atom is bonded to the surface. A bond here is a distance within about 0.4 Å of the sum of two covalent radii.", "scale": "The calculation gives only differences, so each functional is made to match one measured line of each element, which no shift depends on: Hf 4f7/2 at 14.2 eV from the Fermi level in hafnium (as given by the X-Ray Data Booklet), with HSE06 made to match r²SCAN on HfCl4 gas instead; N 1s at 405.52 eV in NH3 gas (as given by Jana and Herbert, 2023); C 1s at 290.84 eV in CH4 gas (as given by Wang and Chong, 2025); O 1s at 539.9 eV in H2O gas (as given by Ozaki et al., 2016). ", "known_errors": "Our lab check was on OH, water and small molecules on oxides, half of them on TiO₂. r²SCAN missed 14 measured shifts between two lines of one element in one sample by 0.30 eV on average, or 11% of their mean size (HSE06 by 0.31 eV and PBEsol by 0.29 eV), and by 1.1 at most, and had the right sign in 14 of the 14 of 0.2 eV or more. It missed 4 distances between lines of unlike elements by 0.34 eV on average, or 0.16% (HSE06 by 0.26 eV and PBEsol by 0.53 eV), and by 0.5 at most. That met our own marks. It had no case like this one, with such a species on this sort of substrate, so these values' errors may be larger. A transition metal's own line in a compound is less sure: r²SCAN missed 6 measured shifts of Ti, Cr, Fe and Co between gases by 0.45 eV on average, or 18% (HSE06 by 0.30 eV). The scale of Hf is set in a metallic crystal, and carries over to other materials less well. On such scales r²SCAN's binding energies of gases were off from measurements by -0.1 to +0.1 eV for Sn, -1.2 to -0.3 eV for Ti, -1.1 to -0.3 eV for Cr, +0.3 to +0.4 eV for Fe and +0.2 to +0.9 eV for Co (at most 0.3%), and no other element was tested. A distance between such a line and another element's has that error too, and shifts between like compounds should be surer. On the molecules by which we chose the PAW files, r²SCAN's shifts differed on average from those of all-electron PySCF, whose whole core relaxes, by 0.04 eV for Hf (2%; 3 molecules; 0.25 eV in the final-state part alone), 0.04 eV for N (1%; 8 molecules; 0.02 eV in the final-state part alone), 0.05 eV for C (1%; 10 molecules; 0.03 eV in the final-state part alone) and 0.03 eV for O (2%; 8 molecules; 0.05 eV in the final-state part alone). In tests on a few insulators and semiconductors, a line moved by 0.03 eV on average and 0.16 at most with the holes twice as far apart, at the same coverage (21 holes, in PBEsol); by 0.03 eV on average and 0.10 at most with a thicker slab (9 holes, in PBEsol); by 0.01 eV on average and 0.08 at most with a finer k-mesh (15 holes, in PBEsol); by 0.03 eV on average and 0.13 at most with a cutoff of 600 eV and exact projectors (9 holes, in r²SCAN). Between our thin slabs of one compound, the distance of the substrate's own lines from each other varies by up to about 0.4 eV (0.7 in SrTiO₃). No shift of a surface species from a free molecule was checked against measurements, and such a one also has the error of the face's vacuum level. The lines are for this coverage, and include the field of the species in the other cells. In three PBEsol tests outside metals, a quarter of the coverage moved a line by 0.14 to 0.37 eV, or 14 to 27% of the species' change to the vacuum level. A line also depends on its structure: bonds 0.02 Å shorter moved one molecule's Hf 4f by 0.22 eV.", "not_calculated": "The lines of 3 further sorts of atom in or beside the species.", "substrate": {"about": "Its own lines are of a hole on one atom near the clean slab's middle, which is only 5 Å under its outermost atoms, moved by their initial-state shifts to the mean of that element's atoms there.", "binding_energy_eV": {"Hf 4f7/2": {"r²SCAN": 21.33, "HSE06": 21.31, "PBEsol": 20.97}, "O 1s": {"r²SCAN": 535.2, "HSE06": 535.2, "PBEsol": 535.35}}, "standard_deviation_of_those_atoms'_levels_in_r²SCAN_eV": {"Hf": 0.05, "O": 0.21}, "electronic_permittivity_in_the_slab's_middle_in_r²SCAN": 4.5, "change_of_the_vacuum_level_from_the_clean_face's_in_r²SCAN_eV": -0.58}, "lines": [{"line": "Hf 4f7/2", "atom": "Hf1", "which_is": "Hf in C4H12HfN2, bonded to 2 N, and to 3 O of the surface", "atoms_like_it_with_itself": 1, "bond_lengths_ang": {"N": [2.03, 2.34], "surface O": [1.89, 2.03, 2.28]}, "height_over_the_clean_face's_outermost_heavy_atom_ang": 0.6, "binding_energy_eV": {"r²SCAN": 20.48, "HSE06": 20.47, "PBEsol": 20.18}, "shifts": [{"from": "the substrate's own line", "eV": {"r²SCAN": -0.84, "HSE06": -0.84, "PBEsol": -0.79}, "initial-state_part_in_r²SCAN_eV": -0.97, "final-state_part_in_r²SCAN_eV": 0.13}, {"from": "free Hf(NMe2)4's Hf bonded to 4 N", "eV": {"r²SCAN": 0.29, "HSE06": 0.28, "PBEsol": 0.26}, "initial-state_part_in_r²SCAN_eV": 1.06, "final-state_part_in_r²SCAN_eV": -0.77}], "in_r²SCAN": {"bader_charge_without_and_with_the_hole_e": [2.47, 2.55], "species'_gain_of_bader_electrons_with_the_hole": 0.5, "correction_for_the_hole's_images_already_included_eV": 2.72}}, {"line": "N 1s", "atom": "N2", "which_is": "N in C4H12HfN2, bonded to 2 C and Hf, and to Hf of the surface", "atoms_like_it_with_itself": 1, "bond_lengths_ang": {"C": [1.46, 1.47], "Hf": [2.34], "surface Hf": [2.29]}, "height_over_the_clean_face's_outermost_heavy_atom_ang": 0.7, "binding_energy_eV": {"r²SCAN": 402.78, "HSE06": 402.89, "PBEsol": 402.94}, "shifts": [{"from": "free Hf(NMe2)4's N bonded to 2 C and Hf", "eV": {"r²SCAN": -0.18, "HSE06": -0.11, "PBEsol": -0.19}, "initial-state_part_in_r²SCAN_eV": 0.83, "final-state_part_in_r²SCAN_eV": -1.01}], "in_r²SCAN": {"bader_charge_without_and_with_the_hole_e": [-1.27, -1.21], "species'_gain_of_bader_electrons_with_the_hole": 0.25, "correction_for_the_hole's_images_already_included_eV": 2.69}}, {"line": "C 1s", "atom": "C3", "which_is": "C in C4H12HfN2, bonded to 3 H and N", "atoms_like_it_with_itself": 4, "bond_lengths_ang": {"H": [1.09, 1.1, 1.1], "N": [1.46]}, "height_over_the_clean_face's_outermost_heavy_atom_ang": 1.2, "binding_energy_eV": {"r²SCAN": 290.34, "HSE06": 290.39, "PBEsol": 290.27}, "shifts": [{"from": "free Hf(NMe2)4's C bonded to 3 H and N (the mean of 8 such atoms, at 290.92 eV in r²SCAN, which lie from 290.85 to 290.98)", "eV": {"r²SCAN": -0.57, "HSE06": -0.55, "PBEsol": -0.62}, "initial-state_part_in_r²SCAN_eV": 0.51, "final-state_part_in_r²SCAN_eV": -1.08}], "in_r²SCAN": {"bader_charge_without_and_with_the_hole_e": [0.32, -0.79], "species'_gain_of_bader_electrons_with_the_hole": 0.15, "range_of_the_like_atoms'_initial-state_shifts_from_this_one_eV": [-0.09, 0.2], "correction_for_the_hole's_images_already_included_eV": 2.73}}, {"line": "N 1s", "atom": "N4", "which_is": "N in C4H12HfN2, bonded to 2 C and Hf", "atoms_like_it_with_itself": 1, "bond_lengths_ang": {"C": [1.45, 1.45], "Hf": [2.03]}, "height_over_the_clean_face's_outermost_heavy_atom_ang": 2.5, "binding_energy_eV": {"r²SCAN": 402.84, "HSE06": 402.89, "PBEsol": 403.01}, "shifts": [{"from": "free Hf(NMe2)4's N bonded to 2 C and Hf", "eV": {"r²SCAN": -0.11, "HSE06": -0.11, "PBEsol": -0.12}, "initial-state_part_in_r²SCAN_eV": 0.69, "final-state_part_in_r²SCAN_eV": -0.8}], "in_r²SCAN": {"bader_charge_without_and_with_the_hole_e": [-1.3, -1.2], "species'_gain_of_bader_electrons_with_the_hole": 0.23, "correction_for_the_hole's_images_already_included_eV": 2.94}}, {"line": "O 1s", "atom": "O5", "which_is": "surface O bonded to H and Hf, and to Hf of the species", "atoms_like_it_with_itself": 1, "bond_lengths_ang": {"H": [0.96], "Hf": [2.22], "species Hf": [2.28]}, "height_over_the_clean_face's_outermost_heavy_atom_ang": -0.1, "binding_energy_eV": {"r²SCAN": 536.72, "HSE06": 536.71, "PBEsol": 536.69}, "shifts": [{"from": "the substrate's own line", "eV": {"r²SCAN": 1.51, "HSE06": 1.51, "PBEsol": 1.34}, "initial-state_part_in_r²SCAN_eV": 0.58, "final-state_part_in_r²SCAN_eV": 0.93}], "in_r²SCAN": {"bader_charge_without_and_with_the_hole_e": [-1.33, -0.83], "correction_for_the_hole's_images_already_included_eV": 2.57}}, {"line": "Hf 4f7/2", "atom": "Hf6", "which_is": "surface Hf bonded to 6 O, and to N of the species", "atoms_like_it_with_itself": 1, "bond_lengths_ang": {"O": [2.09, 2.13, 2.18, 2.21, 2.22, 2.24], "species N": [2.29]}, "height_over_the_clean_face's_outermost_heavy_atom_ang": -1.5, "binding_energy_eV": {"r²SCAN": 21.36, "HSE06": 21.37, "PBEsol": 21.01}, "shifts": [{"from": "the substrate's own line", "eV": {"r²SCAN": 0.04, "HSE06": 0.06, "PBEsol": 0.04}, "initial-state_part_in_r²SCAN_eV": 0.06, "final-state_part_in_r²SCAN_eV": -0.02}], "in_r²SCAN": {"bader_charge_without_and_with_the_hole_e": [2.65, 2.76], "correction_for_the_hole's_images_already_included_eV": 2.46}}, {"line": "O 1s", "atom": "O7", "which_is": "surface O bonded to 2 Hf, and to Hf of the species", "atoms_like_it_with_itself": 1, "bond_lengths_ang": {"Hf": [2.01, 2.21], "species Hf": [2.03]}, "height_over_the_clean_face's_outermost_heavy_atom_ang": -0.7, "binding_energy_eV": {"r²SCAN": 534.86, "HSE06": 534.87, "PBEsol": 534.99}, "shifts": [{"from": "the substrate's own line", "eV": {"r²SCAN": -0.35, "HSE06": -0.33, "PBEsol": -0.35}, "initial-state_part_in_r²SCAN_eV": -0.47, "final-state_part_in_r²SCAN_eV": 0.12}], "in_r²SCAN": {"bader_charge_without_and_with_the_hole_e": [-1.29, -0.78], "correction_for_the_hole's_images_already_included_eV": 2.51}}, {"line": "O 1s", "atom": "O8", "which_is": "surface O bonded to Hf, and to Hf of the species", "atoms_like_it_with_itself": 1, "bond_lengths_ang": {"Hf": [2.04], "species Hf": [1.89]}, "height_over_the_clean_face's_outermost_heavy_atom_ang": 0.3, "binding_energy_eV": {"r²SCAN": 534.21, "HSE06": 534.17, "PBEsol": 534.37}, "shifts": [{"from": "the substrate's own line", "eV": {"r²SCAN": -0.99, "HSE06": -1.02, "PBEsol": -0.98}, "initial-state_part_in_r²SCAN_eV": -1.08, "final-state_part_in_r²SCAN_eV": 0.09}], "in_r²SCAN": {"bader_charge_without_and_with_the_hole_e": [-1.22, -0.73], "correction_for_the_hole's_images_already_included_eV": 2.61}}], "agreement_of_the_functionals": {"shifts_whose_sign_they_agree_on": 8, "shifts_whose_sign_they_disagree_on": 0, "other_shifts_within_0.1_eV_of_zero_in_one_or_more": 1, "their_mean_span": "0.06 eV, or 10% of the shifts' mean size"}, "clean_face's_top_atoms'_binding_energies_in_r²SCAN_eV": ["O bonded to H and Hf, 0.0 Å deep: 535.96", "Hf bonded to 7 O, 1.9 Å deep: 21.28", "Hf bonded to 7 O, 2.2 Å deep: 21.59", "O bonded to H and 2 Hf, 0.6 Å deep: 536.22", "O bonded to 3 Hf, 1.3 Å deep: 534.75", "O bonded to 3 Hf, 1.2 Å deep: 535.15", "Hf bonded to 6 O, 1.9 Å deep: 21.52", "O bonded to 4 Hf, 2.8 Å deep: 535.51", "O bonded to 3 Hf, 2.0 Å deep: 534.75", "O bonded to 3 Hf, 1.7 Å deep: 535.11", "O bonded to 3 Hf, 3.2 Å deep: 535.19"], "structure": {"about": "In Å, with z along the outward normal. The atoms with lines are numbered, and the rest of the species and the slab's nearest atoms follow.", "cell_ang": [[11.87, 0.0, 0.0], [-4.945, 11.033, 0.0], [0.0, 0.0, 26.0]], "atoms": ["Hf1 0.00 0.00 0.00", "N2 -1.36 1.90 0.12", "C3 -2.72 1.73 0.61", "N4 0.63 -0.02 1.92", "O5 1.54 -1.54 -0.67", "Hf6 -1.09 2.45 -2.09", "O7 0.69 1.41 -1.29", "O8 -1.38 -1.25 -0.33", "C 1.74 0.83 2.31", "C 0.13 -0.81 3.03", "H 2.59 0.25 2.70", "H 1.46 1.56 3.09", "H 2.11 1.41 1.45", "H -0.23 -0.17 3.85", "H -0.69 -1.44 2.70", "H 0.92 -1.46 3.45", "C -0.72 2.94 0.93", "H -3.19 0.87 0.12", "H -3.34 2.62 0.44", "H -2.74 1.53 1.69", "H 0.31 3.12 0.59", "H -1.26 3.90 0.86", "H -0.68 2.66 1.99", "H 2.12 -1.89 0.02", "Hf 1.64 0.66 -2.90", "Hf -1.70 -1.54 -2.32", "O -0.08 1.69 -3.75", "O 0.27 4.09 -2.09", "O -2.20 0.58 -2.10", "Hf 1.42 -2.69 -2.56", "O -2.22 4.32 -1.73", "O -2.86 2.59 -3.45", "O 0.27 -0.90 -2.72", "O -1.47 7.86 -1.86", "O -2.94 -3.12 -1.81", "O 2.56 2.59 -3.25", "O 3.47 0.57 -1.82", "O -0.46 -3.37 -2.18", "O 2.73 -1.20 -3.45", "Hf -4.09 0.93 -2.79", "H 6.66 -1.63 -0.68", "Hf 4.47 -1.28 -2.24", "O -5.17 2.70 -2.41", "Hf -0.98 5.85 -2.48", "O -5.13 5.15 -1.14", "H -4.64 5.72 -0.54", "Hf -3.99 4.35 -2.83"]}, "run_times": ["the ground state of a slab in VASP, in PBEsol and then r²SCAN and then HSE06, with its answer to a field (143 atoms): 8,418 s on 16 vCPUs (AMD EPYC).", "a core hole of a slab in VASP, in PBEsol and then r²SCAN and then HSE06, 8 runs (143 atoms): 1,775 to 4,417 s each on 16 vCPUs (AMD EPYC, Intel Xeon)."]}